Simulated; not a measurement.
{"formula": "Bi2Ti4O11", "space_group": "C2/m", "property": "surface energy and band edges", "of": {"face": "(4 0 -3)", "termination": "O, with O at 0.40 Å and O at 0.61 Å beneath it as cut"}, "method": {"name": "r²SCAN on a slab, with HSE06 for the band edges that are marked so", "program": "dft", "known_error": "In our tests on ten faces, ionisation energies were on average 0.4 eV off in HSE06 and 0.8 in r²SCAN, and up to 1.1 and 1.7 too low (MgO), and seven faces' affinities 0.3 and 0.4 eV off on average, and up to 0.9 and 1.2; the surface energy is untested."}, "notes": ["The band edges are the crystal's own, and leave out the face's states in the gap.", "The cut breaks 9.3 Ti–O (1.80 to 2.25 Å) bonds per nm², for the two new faces together.", "The slab is bare and stoichiometric. A learned potential (PET-OMat) chose its cut and starting positions, from which r²SCAN relaxed it, with its middle held. A reconstruction may have been missed.", "The values leave out spin–orbit coupling."], "structure": {"cell": {"a": 14.723, "b": 3.777, "c": 10.164, "beta": 132.79}, "sites": [["Bi", "4i", 0.3898, 0, 0.1404], ["Ti", "4i", 0.1191, 0, 0.5331], ["Ti", "4i", 0.1618, 0, 0.2183], ["O", "2a", 0, 0, 0], ["O", "4i", 0.0633, 0, 0.6683], ["O", "4i", 0.1255, 0, 0.3551], ["O", "4i", 0.2094, 0, 0.0501], ["O", "4i", 0.2994, 0, 0.7601], ["O", "4i", 0.3547, 0, 0.4291]], "relaxed_in": "r²SCAN", "starting_structure": "a calculated one from the Materials Project", "slab": {"atoms": 102, "thickness_A": 19.3, "surface_cell": {"a": 3.78, "b": 17.16, "gamma": 96.3}}}, "values": {"surface_energy_J_per_m2": 0.8, "ionisation_energy_eV": 7.39, "electron_affinity_eV": 4.89, "ionisation_energy_hse06_eV": 8.01, "electron_affinity_hse06_eV": 4.49, "gap_at_face_eV": 2.16, "filled_surface_states_above_valence_top_eV": 0.35, "tensile_surface_stress_averaged_over_directions_N_per_m": 2.0, "outer_atoms_move_out_from_slab_middle_A": {"O": 0.07}}, "ground_state": {"method": "r²SCAN", "program": "dft", "energy_above_hull_meV_per_atom": 0, "magnetic_order": "none"}, "notes_on_the_results": {"notes": ["The remaining notes are on the crystal's structure and ground state.", "Without spin–orbit coupling, a wide gap in r²SCAN of an oxide of Bi is typically within about 10% of the measured edge of absorption."]}, "run_times": {"this_property": ["The learned potential PET-OMat, first guess at the structure, which DFT may not use (17 atoms): 9 s on 4 vCPUs (Intel Xeon).", "The learned potential PET-OMat, screening and relaxations of candidate slabs, 4 runs: from 62 s (at most 128 atoms, 1 face) to 9.2 min (at most 128 atoms, 16 faces) on 16 vCPUs (AMD EPYC), summing to 16 min.", "r²SCAN relaxation in a fixed cell, 6 runs (cell with vacuum): from 97 s (51 atoms, 9 k-points, 8 steps) to 36 min (153 atoms, 4 k-points, 9 steps) on 16 vCPUs, summing to 64 min.", "r²SCAN single point, 9 runs (cell with vacuum): from 19 s (68 atoms, 4 k-points) to 3.4 min (153 atoms, 4 k-points) on 16 vCPUs, summing to 9.9 min.", "r²SCAN single point, 3 runs (17 atoms): from 11 s (52 k-points) to 23 s (96 k-points) on 4 vCPUs (AMD EPYC), summing to 47 s.", "r²SCAN single point with band energies, 3 runs (cell with vacuum): from 3.8 min (85 atoms, 9 k-points, bands at 20 k-points) to 54 min (153 atoms, 4 k-points, bands at 14 k-points) on 16 vCPUs, summing to 62 min.", "r²SCAN single point with band energies, 2 runs (17 atoms, bands at 1 k-point): 5 s (40 k-points) and 6 s (60 k-points) on 4 vCPUs (AMD EPYC).", "HSE06 single point with band energies (17 atoms, 60 k-points, bands at 4 k-points): 95 s on 16 vCPUs (AMD EPYC).", "HSE06 single point, 2 runs (4 k-points, cell with vacuum): 13 min (51 atoms) and 40 min (68 atoms) on 16 vCPUs (AMD EPYC).", "HSE06 single point (102 atoms, 4 k-points, cell with vacuum): 31 min on 32 vCPUs (AMD EPYC).", "Together these used 72 vCPU-hours.", "These runs were for 3 cuts of its faces together."]}}